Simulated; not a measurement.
{"formula": "Ni8Si", "space_group": "I4/mmm", "property": "magnetic ground state among collinear orders", "method": {"name": "r²SCAN", "program": "dft", "known_error": "On metals of V to Ni other than oxides and halides in our tests, it told rightly whether a magnet has a net moment or is an antiferromagnet in 82 of 96, made strong magnets' net moments 14% too large on average, and gave moments to 13 of 22 that have no magnetic order. Its competing phases and elements may have used one too. Put on one zero, their energies agreed within 0.13 meV per atom in nine of ten, but about one magnetic run in fifty ended in another state."}, "notes": ["The moments are spins alone, and a site's is that within a sphere whose radius is about 0.4 of its atom's shortest bond.", "A label such as Ni1 counts that element's sites, in the structure's order.", "Moments that are too large can reverse the polarisation's sign, as they do in iron.", "In our tests r²SCAN made most magnetic metals' net moments too large, a few by over half. A weak moment can be several times too large, and even a large one may not be real."], "caution": "Some of these results are doubtful; see the notes after them.", "values": {"magnetic_order": "ferromagnetic", "kind_of_order_is_decided_in_this_method": true, "net_moment_μB_per_formula_unit": 3.9, "magnetisation_T": 0.48, "site_moments_μB": {"Ni1": 0.51, "Ni2": 0.58}, "spin_polarisation_at_fermi_level_percent": -46, "list_of_orders": [{"order": "parallel spins", "energy_meV_per_magnetic_atom": 0}, {"order": "spins opposed in none of the Ni1–Ni1 pairs at 2.42 Å, 1/3 of the Ni1–Ni2 pairs at 2.46 Å, all of the Ni1–Ni1 pairs at 2.49 Å and none of the Ni2–Ni2 pairs at 3.45 Å (0.4 μB on Ni)", "energy_meV_per_magnetic_atom": 25}, {"order": "spins opposed in all of the Ni2–Ni2 pairs at 3.45 Å (0.4 μB on only half of the Ni)", "energy_meV_per_magnetic_atom": 34}]}, "structure": {"cell": {"a": 7.351, "c": 3.488}, "sites": [["Ni", "8h", 0.3357, 0.3357, 0], ["Ni", "8i", 0.3322, 0, 0], ["Si", "2a", 0, 0, 0]], "relaxed_in": "r²SCAN", "starting_structure": "a calculated one from the Alexandria database"}, "ground_state": {"method": "r²SCAN", "program": "dft", "energy_above_hull_meV_per_atom": 27}, "notes_on_the_results": {"notes": ["By their coarse meshes of k-points, the list's energies can be several meV off.", "The polarisation is averaged over about 0.1 eV, and is negative since it favours the minority spin.", "This is the lowest state found from 11 collinear starts. The list's distances and energies, per Ni, are from rougher runs with fewer k-points, on the structure relaxed from parallel spins. With the two compared states relaxed and with the full k-points, the best other state lies 25 meV per Ni higher. The list leaves out further states, from +36 up."]}}